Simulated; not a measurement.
{"formula": "Ca2Ir2Ge2C", "space_group": "C2/m", "property": "electric field gradients and quadrupole couplings", "method": {"name": "r²SCAN", "program": "dft", "known_error": "These runs use's own PAW data, which differ from the ground state's."}, "notes": ["The gradients are for atoms at rest. Vzz is the tensor's principal value of largest size. A coupling is the size of eQVzz/h, for the isotope's tabulated quadrupole moment Q (Stone, IAEA, INDC(NDS)-0833, 2021).", "Spin–orbit coupling is left out, which can move the gradients at and beside Ir. In our tests it moved some heavy elements' by next to nothing, and Bi's in Bi₂Se₃ by over half."], "caution": "Some of these results are doubtful; see the notes after them.", "structure": {"cell": {"a": 11.197, "b": 4.129, "c": 7.087, "beta": 128.95}, "sites": [["Ca", "4i", 0.4354, 0, 0.7042], ["Ir", "4i", 0.1929, 0, 0.0825], ["Ge", "4i", 0.156, 0, 0.6976], ["C", "2a", 0, 0, 0]], "relaxed_in": "r²SCAN", "starting_structure": "a calculated one from the Alexandria database"}, "values": {"sites": {"Ca": {"Vzz_1e21_V_per_m2": 0.97, "asymmetry": 0.24, "isotope": "43Ca", "quadrupole_coupling_size_MHz": 0.961, "highest_NQR_line_MHz": 0.205}, "Ir": {"Vzz_1e21_V_per_m2": -6.64, "asymmetry": 0.8, "Vzz_axis": "at 16° to its shortest bond (to C)", "isotope": "191Ir", "quadrupole_coupling_size_MHz": 131, "highest_NQR_line_MHz": 72.2}, "Ge": {"Vzz_1e21_V_per_m2": 10.1, "asymmetry": 0.0, "isotope": "73Ge", "quadrupole_coupling_size_MHz": 47.8, "highest_NQR_line_MHz": 7.96}, "C": {"Vzz_1e21_V_per_m2": -3.94, "asymmetry": 0.33}}}, "ground_state": {"method": "r²SCAN", "program": "dft", "energy_above_hull_meV_per_atom": 13, "magnetic_order": "none"}, "notes_on_the_results": {"notes": ["By Löwdin's projections in the DFT code, Ir's d orbitals hold 7.88 electrons, and dxy + dx²−y² − (dxz + dyz)/2 − dz² is +0.27, with z along the axis of Vzz. These counts move charge from anions to cations, so they compare only between sites with like neighbours, and to about 0.03 electron. A positive imbalance makes Vzz more positive, but uneven p orbitals, which aren't counted, often outweigh it.", "The gradient at Ir is less sure than the known error says.", "At Ca, Ge and C, a coarser mesh of k-points may change the gradient by up to a quarter, or by 0.04 × 10²¹ V/m² where it is small.", "Where the asymmetry is near 1, Vzz's sign and axis say little."]}, "run_times": {"this_property": ["r²SCAN single point with electric field gradients (7 atoms, 3,200 k-points): 38 s on 16 vCPUs (Intel Xeon).", "r²SCAN single point with electric field gradients on a coarser k-mesh as a check (7 atoms, 1,728 k-points): 2.1 min on 4 vCPUs (Intel Xeon).", "r²SCAN single point (7 atoms, 720 k-points): 11 s on 16 vCPUs (AMD EPYC).", "Together these used 22 vCPU-minutes."]}}